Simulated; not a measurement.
{"formula": "TaPd3", "space_group": "I4/mmm", "property": "relaxed structure and ground state", "method": {"name": "PBEsol", "program": "dft", "in_general": "The crystal is relaxed with density functional theory in a plane-wave PAW code, using PBEsol, a GGA functional, with spin. DFT starts from a learned potential's guess (PET-MAD or PET-OMat) where that lies near the starting structure, and from the starting structure too where the guess goes far. A few collinear magnetic orders are tried wherever a moment survives, and the relaxation keeps the starting symmetry unless such an order lowers it. All this is at 0 K, for perfectly ordered crystals, without zero-point energy, spin–orbit coupling, a Hubbard U or long-range dispersion forces."}, "values": {"volume_Å3_per_atom": 14.93, "density_g_per_cm3": 13.91, "formation_energy_eV_per_atom": -0.525, "band_gap_eV": 0.0, "magnetic_order": "none"}, "structure": {"cell": {"a": 3.875, "c": 7.956}, "sites": [["Ta", "2a", 0, 0, 0], ["Pd", "2b", 0, 0, 0.5], ["Pd", "4d", 0, 0.5, 0.25]], "relaxed_in": "PBEsol", "starting_structure": "a measured one from the Crystallography Open Database", "before_relaxation": {"space_group": "I4/mmm", "cell": {"a": 3.88, "c": 7.978}, "sites": [["Ta", "2a", 0, 0, 0], ["Pd", "2b", 0, 0, 0.5], ["Pd", "4d", 0, 0.5, 0.25]]}}, "measured": ["Measured at an unlisted temperature: a = 3.880 Å and c = 7.978 Å (Transactions of the Metallurgical Society of AIME 227, 1028, 1963; COD 1523443). The relaxed volume is 0.5% smaller."], "notes_on_the_results": {"notes": ["Relaxed TaPd₃: space group I4/mmm, 4 atoms in the primitive cell, 14.93 Å³ per atom, 13.91 g/cm³", "Neighbours: Ta has 12 Pd (4 at 2.74 and 8 at 2.78 Å) [cuboctahedron]. Pd1 has 4 Ta at 2.74 Å and 8 Pd at 2.78 Å [cuboctahedron]. Pd2 has 8 Pd (4 at 2.74 and 4 at 2.78 Å) and 4 Ta at 2.78 Å [cuboctahedron]. The shortest Ta–Ta distance is 3.87 Å.", "Formation energy: −0.525 eV per atom, from bcc Ta (space group Im-3m) and fcc Pd (space group Fm-3m).", "Magnetism: no moments. No lower state came from starting with parallel or opposed spins.", "Band gap (PBEsol): none, so it is a metal. The density of states at the Fermi level, averaged over about 0.1 eV, is 0.34 per eV per atom."]}, "run_times": {"this_calculation": ["PBEsol single point, 8 runs: from 3 s (4 atoms, 600 k-points, light settings) to 9 s (8 atoms, 300 k-points, spin-polarised, light settings) on 4 vCPUs (AMD EPYC), summing to 38 s.", "PBEsol relaxation, 2 runs (4 atoms): 5 s (600 k-points, 5 steps) and 10 s (3,456 k-points, 4 steps) on 4 vCPUs (AMD EPYC).", "PBEsol single point with band energies (4 atoms, 800 k-points, bands at 301 k-points): 6 s on 4 vCPUs (AMD EPYC).", "Together these used 3.9 vCPU-minutes."]}}